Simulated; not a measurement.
{"formula": "Ba2AuGa2", "space_group": "C2/c", "property": "Bader charges", "method": {"name": "r²SCAN, with Bader's analysis of the density", "program": "our DFT code", "known_error": "In our tests on over 100 crystals, our DFT code's and VASP's mean charges of an element differed by 0.01 e in the median, and by about 0.3 e at most, in perchlorates, where our DFT code's match a calculation with all the electrons."}, "notes": ["A Bader charge is not an oxidation state: in a salt it's usually smaller, and in an alloy it also counts how the atoms share the space.", "Our own script averages the atoms' charges, and gives any maximum of the density on a bond between two like atoms of a non-metal or metalloid to those atoms.", "Electrons between the atoms, as in an electride, count as an atom's unless the density has a maximum there.", "The values leave out spin–orbit coupling."], "structure": {"cell": {"a": 11.107, "b": 7.445, "c": 7.442, "beta": 109.64}, "sites": [["Ba", "8f", 0.1821, 0.0606, 0.1657], ["Au", "4e", 0, 0.7116, 0.25], ["Ga", "8f", 0.0564, 0.3716, 0.4374]], "relaxed_in": "r²SCAN", "starting_structure": "a calculated one from the Alexandria database"}, "values": {"mean_charges_e": {"Ba": 1.14, "Au": -1.32, "Ga": -0.48}, "mean_basin_volumes_Å3": {"Ba": 29.7, "Au": 32.9, "Ga": 26.3}}, "ground_state": {"method": "r²SCAN", "program": "our DFT code", "energy_above_hull_meV_per_atom": 91, "magnetic_order": "none"}, "run_times": {"this_property": ["Our DFT code, r²SCAN single point with Bader charges (10 atoms, 360 k-points): 24 s on 16 vCPUs (Intel Xeon)."]}}